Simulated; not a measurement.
{"formula": "RbTl2PuI6", "space_group": "R3", "property": "magnetic ordering temperature, exchange couplings and magnons", "method": {"name": "r²SCAN+U (U = 1 eV on Pu) fit to collinear orders' energies, with a classical Monte Carlo", "program": "The DFT code and UppASD 6.0.2", "known_error": "Our tests had too few crystals with such spins to give its error."}, "notes": ["These values belong to the calculated collinear order, which may well not be the real one, and another order would have others.", "The couplings are from the energies of collinear orders, with the relaxed crystal held. 10 runs were made, in cells of up to 40 atoms. The k-meshes have 6 to 16 points. The order's distortion, which is averaged out of the structure, is left out of these runs too. It lowers the calculated order, so the model can understate that order's stability and its ordering temperature.", "The remaining notes are on the crystal's structure and ground state.", "r²SCAN+U can choose the wrong magnetic order, or give one to a crystal that really has none."], "caution": "Some of these results are doubtful; see the notes after them.", "structure": {"cell": {"a": 8.72, "c": 22.783}, "sites": [["Rb", "3a", 0, 0, 0], ["Tl", "3a", 0, 0, 0.1946], ["Tl", "3a", 0, 0, 0.7092], ["Pu", "3a", 0, 0, 0.5118], ["I", "9b", 0.052, 0.3542, 0.1031], ["I", "9b", 0.0593, 0.68, 0.2644]], "relaxed_in": "r²SCAN+U (U = 1 eV on Pu)", "starting_structure": "a calculated one from the Alexandria database"}, "values": {"curie_temperature_K": null}, "ground_state": {"method": "r²SCAN+U", "program": "dft", "energy_above_hull_meV_per_atom": 22, "magnetic_order": "ferromagnetic", "kind_of_order_is_decided_in_this_method": false}, "notes_on_the_results": {"notes": ["The fit is too poor for any of the figures below to be given as a value. Such a misfit comes from couplings of more than two spins, from orbitals that are filled differently in different orders, or from longer couplings than could be fitted.", "They are fitted to E = −Σ J e·e over pairs of unit vectors, so a positive J favours parallel spins. There are 2 couplings, out to 9.1 Å, which take in those of longer bonds. Of the couplings, 1 is too small to tell from none, and taken as none. The fit misses the energies by 0.01 meV per spin, where those energies span 0.05 meV per spin. The spins are Pu 5.0 μB, by the orders' net moments. Spin–orbit coupling is left out, and the functional describes the f moments of Pu badly, so what follows may be far from the truth.", "No coupling reaches 0.01 meV, so its spins are as good as free, and there are no values.", "The remaining notes are on the crystal's structure and ground state.", "The ground state's moments on plutonium are the spins alone, without the orbital moments that spin–orbit coupling brings. The real moments on plutonium, and their order, may be quite different, or they may vanish.", "The magnetic order is undecided, since the lowest states are too close to rank with confidence. The spins lie 8.7 Å or more apart and hardly couple, so they would be paramagnetic at all but the lowest temperatures.", "The gap depends on the order: in r²SCAN+U and on the same k-points, another state, with opposed spins and no net moment, has a gap that is 0.06 eV wider.", "An order of the f orbitals shifts atoms by up to 0.03 Å, which is averaged out in the structure that is given."]}, "run_times": {"this_property": ["r²SCAN+U single point, 10 runs (spin-polarised): from 54 s (20 atoms, 12 k-points) to 5.2 min (40 atoms, 6 k-points) on 16 vCPUs (Intel Xeon), summing to 25 min."]}}